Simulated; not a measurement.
{"material": "amorphous Ge₃₅Sb₈Se₅₇", "nominal_atomic_percent": {"Ge": 35.0, "Sb": 8.0, "Se": 57.0}, "how_its_cells_were_made": "A learned potential (a NEP) cooled 6 melts of about 100 atoms (starting temperature 1200 K) at 0.7 K/ps, under 0.3 GPa, and another, PET-MAD, annealed them. VASP, in r²SCAN+rVV10 without spin, then relaxed each glass's atoms and volume at 0 K. The melts were cooled under a load, which was chosen to bring six trial glasses near their measured densities. So fast a quench leaves more disorder than a real glass has, and the composition may really crystallise or unmix.", "cell": "Number 6 of 6. One cell's values scatter about the glass's.", "atoms_in_the_cell": {"Ge": 35, "Sb": 8, "Se": 57}, "structure": {"method": "A learned potential's quench, last relaxed in r²SCAN+rVV10 by our DFT code.", "cubic_cell_side_angstrom": 14.297, "positions_angstrom": {"Ge": [[13.13, 8.96, 11.84], [10.71, 5.95, 12.1], [6.4, 4.67, 1.63], [1.87, 11.3, 3.16], [1.67, 9.13, 9.74], [3.11, 3.66, 10.51], [2.37, 1.54, 7.58], [5.49, 10.37, 9.24], [11.47, 13.48, 9.96], [2.98, 0.36, 4.44], [10.65, 10.02, 6.27], [9.53, 12.63, 1.48], [7.34, 7.91, 7.1], [1.4, 3.34, 6.02], [1.47, 4.67, 13.02], [0.27, 0.9, 12.0], [11.18, 7.33, 8.35], [14.24, 7.24, 13.41], [4.2, 7.5, 2.78], [0.57, 12.41, 0.09], [5.64, 10.63, 12.98], [10.65, 9.32, 0.03], [9.17, 2.9, 1.71], [3.84, 4.13, 4.01], [13.41, 1.17, 8.15], [13.58, 8.84, 3.84], [13.42, 8.05, 7.18], [6.38, 6.25, 5.13], [10.34, 4.16, 7.79], [2.92, 8.94, 13.17], [11.41, 5.56, 3.76], [3.78, 13.87, 1.04], [9.79, 1.48, 7.99], [7.9, 4.33, 10.64], [6.82, 12.45, 14.23]], "Sb": [[8.0, 9.59, 3.83], [12.82, 1.24, 1.13], [8.31, 12.62, 7.87], [11.75, 4.95, 0.14], [5.77, 2.63, 8.62], [10.12, 2.15, 4.13], [3.13, 11.55, 12.59], [8.72, 7.77, 11.66]], "Se": [[14.03, 10.41, 10.17], [9.53, 5.32, 1.59], [5.3, 14.18, 13.53], [2.35, 7.51, 11.34], [12.39, 3.19, 3.43], [3.78, 3.76, 12.74], [13.05, 10.25, 6.04], [6.87, 5.99, 11.94], [12.6, 1.45, 10.39], [7.95, 0.6, 6.67], [12.43, 6.87, 10.54], [1.5, 7.98, 7.71], [7.27, 12.54, 2.27], [10.37, 9.69, 8.6], [12.23, 7.68, 0.78], [6.92, 7.28, 2.92], [13.73, 6.68, 5.22], [1.75, 9.16, 4.12], [11.59, 14.11, 7.35], [0.89, 4.28, 10.59], [6.41, 3.93, 4.17], [0.92, 1.46, 4.4], [0.89, 13.96, 7.98], [13.97, 2.87, 13.43], [1.7, 0.36, 0.43], [12.91, 13.71, 13.4], [7.04, 10.75, 11.05], [9.24, 0.29, 10.08], [2.91, 12.35, 4.97], [9.64, 4.64, 5.33], [3.82, 5.19, 1.68], [9.44, 11.86, 5.44], [10.84, 10.69, 1.94], [5.73, 12.3, 7.87], [10.17, 3.87, 11.07], [10.97, 14.04, 2.69], [9.91, 8.14, 5.01], [11.18, 10.31, 12.24], [5.28, 8.14, 8.66], [1.43, 8.47, 0.61], [6.61, 2.43, 11.07], [13.47, 3.28, 7.17], [7.87, 4.71, 8.26], [3.63, 11.46, 1.38], [8.46, 8.51, 14.15], [6.24, 9.57, 5.67], [3.21, 11.06, 9.87], [7.1, 2.34, 0.81], [10.71, 2.28, 14.23], [9.03, 12.97, 13.48], [4.64, 0.87, 2.8], [14.1, 12.14, 2.47], [3.91, 6.45, 5.11], [4.31, 0.9, 6.32], [5.16, 8.44, 13.83], [4.3, 4.79, 8.8], [3.51, 1.37, 9.76]]}}, "density": {"method": "The volume that VASP's r²SCAN+rVV10 gave after the learned potential's quench.", "known_error": "It was about 4% under the measured density in 32 chalcogenide glasses and films.", "g_per_cm3": 4.56}, "thermal_conductivity": {"method": "Calculated by the harmonic theory of Allen and Feldman, in r²SCAN+rVV10 without spin, by our plane-wave PAW DFT code. That relaxed the cell's atoms again at its volume, to 0.003 eV/Å, and found its force constants by perturbation theory, at 300 eV and Γ. They were interpolated to 4×4×4 wavevectors, with the long-ranged forces of the Born charges. A mode's diffusivity sums its couplings to the others by the heat flux, and we gave that sum's delta function a Gaussian's standard deviation of 0.4 meV, which is four spacings of the lower half of the modes. The modes have Bose–Einstein statistics, and the structure is frozen at every temperature. Anharmonicity, the long free paths of sound waves, any electrons' heat and a film's interfaces are left out.", "known_error": "It usually reads low, and it failed its check on changes. For about 35 chalcogenide glasses and films at room temperature, it gave a median of about 0.75 of the measured value, and 0.6 to 1.15 for eight in ten. Most bulk selenides read about 0.7, as did Ge₂Sb₂Te₅, the best-measured film, while one laboratory's films and two Te-rich glasses mostly read high. It followed the changes among bulk Ge–Ga–Se glasses, but among like tellurides it did worse than assuming none. Other temperatures are unchecked, and many such glasses soften or crystallise below 600 K.", "at_300_k_w_per_m_k": 0.158, "along_x_y_and_z_at_300_k_w_per_m_k": [0.19, 0.13, 0.154], "by_temperature_w_per_m_k": {"100 K": 0.141, "150 K": 0.151, "200 K": 0.155, "250 K": 0.157, "300 K": 0.158, "400 K": 0.159, "500 K": 0.16, "600 K": 0.16}}, "dielectric_response": {"method": "Perturbation theory in r²SCAN+rVV10 by our DFT code, on one shifted k-point, with the ions' part from the harmonic modes at Γ. One soft mode can dominate that part in a cell.", "known_error": "These weren't checked against measurements, and defect levels in a quenched cell's gap can inflate them. In 99 chalcogenide cells the electronic constant was a median 6% above that of a method in VASP, and the static one 9%.", "electronic_dielectric_constant": 8.44, "static_dielectric_constant": 16.4, "mean_born_charges_e": {"Ge": 2.16, "Sb": 2.93, "Se": -1.74}}, "run_times": ["r²SCAN+rVV10 relaxation, perturbation theory with a field and Allen–Feldman sums in our DFT code (100 atoms): 1,102 s on 16 vCPUs (AMD EPYC)."]}